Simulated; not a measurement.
{"formula": "CaY2Ni4Ga2", "space_group": "C2/m", "property": "orbital make-up of the electronic states", "method": {"name": "r²SCAN, with Löwdin's projections of the states", "program": "our DFT code", "known_error": "In our tests on 61 crystals, our DFT code and VASP agreed within 0.05 eV on a centre and 1 point on a share nine times in ten, but another choice of orbitals often changes a share by 10 to 60% of itself, and typically moves a centre by 0.1 eV, or by 0.3 for an early metal's d and 0.7 for a metal's p."}, "notes": ["Our DFT code projects the states on free atoms' orbitals, made orthogonal by Löwdin's method, and our own script averages over energy, so counts and shares are approximate.", "A shell's centre is the mean energy of the middle 80% of its filled states, over all its element's atoms, and its marks are the means around their 10% and 90% points. Its count includes its share of the bonds, so a formally empty shell has one too.", "Energies are from the Fermi level, and states are counted down to −12 eV, or −17 for Y 4d, Ga 4s and Ga 4p. A shell may have gaps between its marks, so its centre is a mean and needn't be a level. Weight in a distant band can pull a mark far out, and the centre too.", "Densities of states are of both spins, and are converged to about 5%, except beside narrow peaks and in dips. Those at the Fermi level are averaged over about 0.1 eV, so beside a steep edge they take in its tail.", "The rest of the states lies in shells that aren't named, such as most elements' outer s, or in no orbital, as between the atoms. Most metals' empty p shells aren't projected on, so their neighbours' counts and shares take in part of that weight.", "The empty d shell of Ca is projected on for the shares, and not for the counts.", "The d shells of Ca and Y are wide enough to take in part of the neighbours' states, so their weight in the filled states and at the Fermi level can be too high."], "structure": {"cell": {"a": 10.045, "b": 4.072, "c": 7.997, "beta": 99}, "sites": [["Ca", "2a", 0, 0, 0], ["Y", "4i", 0.3783, 0, 0.6207], ["Ni", "4i", 0.0886, 0, 0.6287], ["Ni", "4i", 0.2582, 0, 0.9133], ["Ga", "4i", 0.3183, 0, 0.2214]], "relaxed_in": "r²SCAN", "starting_structure": "a calculated one from the Open Quantum Materials Database"}, "values": {"filled_shells": {"Y 4d": {"electrons_per_atom": 2.1, "centre_eV": -2.18, "lower_mark_eV": -5.2, "upper_mark_eV": -0.4}, "Ni 3d": {"electrons_per_atom": 8.9, "centre_eV": -1.88, "lower_mark_eV": -3.0, "upper_mark_eV": -0.9}, "Ga 4s": {"electrons_per_atom": 1.3, "centre_eV": -7.03, "lower_mark_eV": -8.4, "upper_mark_eV": -3.1}, "Ga 4p": {"electrons_per_atom": 2.8, "centre_eV": -2.79, "lower_mark_eV": -4.7, "upper_mark_eV": -0.5}}, "states_at_the_fermi_level_per_eV_per_atom": 0.62, "mean_states_per_eV_per_atom_in_ranges_from_the_fermi_level": {"−1.5 to 0 eV": 1.0, "−0.3 to 0 eV": 0.63, "0 to 0.3 eV": 0.55, "0 to 1.5 eV": 0.65}, "shares_at_the_fermi_level_percent": {"Ni 3d": 39, "Y 4d": 26, "Ga 4p": 18, "Ca 3d": 4, "Ga 4s": 1, "the rest": 12}, "states_at_the_fermi_level_per_eV_per_atom_of_its_element": {"Ca 3d": 0.24, "Y 4d": 0.71, "Ni 3d": 0.54, "Ga 4s": 0.035, "Ga 4p": 0.49}}, "ground_state": {"method": "r²SCAN", "program": "our DFT code", "energy_above_hull_meV_per_atom": 14, "magnetic_order": "none"}, "notes_on_the_results": {"notes": ["Within 1.5 eV of the Fermi level the density of states, per eV and atom and averaged over about 0.1 eV, is highest (2.00) at the lower end of that range. Within 1.5 eV of the Fermi level it is lowest (0.52) at +0.15 eV."]}, "run_times": {"this_property": ["Our DFT code, r²SCAN single point with density of states, 2 runs (9 atoms, 500 k-points, 2,601-point k-mesh for the density of states): 44 to 59 s each on 16 vCPUs (AMD EPYC).", "Of these, the runs added for the analysis of the shells (methods run: r²SCAN) used 16 vCPU-minutes.", "Of these, the runs added for the analysis of the Fermi level (methods run: r²SCAN) used 12 vCPU-minutes.", "A calculation may also rest on runs that weren't added for it."]}}